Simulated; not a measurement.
{"formula": "Na4Sc3AsS8", "space_group": "R-3m", "property": "spin–orbit splittings at the band edges", "method": {"name": "r²SCAN with spin–orbit coupling", "program": "dft", "known_error": "In our tests on 11 semiconductors with no atom heavier than tellurium, r²SCAN's split-off energies were typically 5% under the measured ones (in Carrier and Wei, arXiv:cond-mat/0403409), while its gaps are usually too narrow, and its spin splittings have had only one test against measurement (Sakano et al., arXiv:1205.3005)."}, "notes": ["The bands, and so the gap, were made self-consistent with spin–orbit coupling, with no atom moved.", "The crystal has an inversion, which with time reversal keeps every level twofold, so no band's spins are split.", "Coordinates of k are in the reciprocal axes of the conventional cell.", "The remaining notes are on the crystal's structure and ground state.", "The gap in r²SCAN is typically 20 to 30% too narrow, by our tests."], "values": {"r²SCAN_gap_without_the_coupling_eV": 2.09, "r²SCAN_gap_with_the_coupling_eV": 2.09, "valence_top_at": "near k = (0.22, 0.39, 0.99)", "conduction_bottom_at": "Γ", "valence_spin_splitting_meV": 0, "valence_spin_splitting_coefficient_α_eV_Å": 0, "conduction_spin_splitting_meV": 0, "conduction_spin_splitting_coefficient_α_eV_Å": 0}, "structure": {"cell": {"a": 7.529, "c": 19.661}, "sites": [["Na", "3a", 0, 0, 0], ["Na", "9e", 0.5, 0, 0], ["Sc", "9d", 0.5, 0, 0.5], ["As", "3b", 0, 0, 0.5], ["S", "6c", 0, 0, 0.2393], ["S", "18h", 0.166, 0.834, 0.5719]], "relaxed_in": "r²SCAN", "starting_structure": "a calculated one from the Alexandria database"}, "ground_state": {"method": "r²SCAN", "program": "dft", "energy_above_hull_meV_per_atom": 29, "magnetic_order": "none"}, "notes_on_the_results": {"notes": ["Without the coupling, the conduction edge at Γ has three levels within 146 meV. With it, the second pair of levels there lies 1.1 meV higher than the first, and the third 147 meV higher. The closest fit to one threefold level has a split-off energy of 1.6 meV. That doesn't count as a value, since unrelated levels can fit so small an energy by chance.", "Without the coupling, the valence edge isn't a threefold level that lies clear of the other bands, so it gets no split-off energy."]}, "run_times": {"this_property": ["r²SCAN+SOC single point with band energies (16 atoms, 3×3×3 k-mesh, with a search for the band edges over many further k-points): 8 s on 16 vCPUs (Intel Xeon)."]}}